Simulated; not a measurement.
{"formula": "GaAsO4", "space_group": "P3_121", "property": "band gap under pressure", "method": {"name": "r²SCAN, from cells of slightly less and more volume with the shape and atoms relaxed, at 0 K", "program": "dft", "known_error": "In our tests of r²SCAN on nine mostly stiff crystals without moments, the gap's dE/d ln V was on average 1.0 eV from the measured one and its dE/dP 7 meV per GPa, though a soft crystal's error per GPa can be many times that."}, "notes": ["The remaining notes are on the crystal's structure and ground state.", "The gap in r²SCAN is typically 20 to 30% too narrow, by our tests."], "caution": "Some of these results are doubtful; see the notes after them.", "values": {"gap_slope_with_pressure_meV_per_GPa": 33.6, "gap_slope_with_log_volume_eV": -1.23, "least_direct_gap_slope_with_log_volume_eV": -0.99, "hydrostatic_bulk_modulus_GPa": 36.5}, "structure": {"cell": {"a": 4.999, "c": 11.441}, "sites": [["Ga", "3a", 0.4511, 0, "1/3"], ["As", "3b", 0.4492, 0, "5/6"], ["O", "6c", 0.0801, 0.6826, 0.2835], ["O", "6c", 0.1015, 0.7044, 0.7949]], "relaxed_in": "r²SCAN", "starting_structure": "a measured one from the Crystallography Open Database"}, "ground_state": {"method": "r²SCAN", "program": "dft", "energy_above_hull_meV_per_atom": 0, "band_gap_eV": 4.13, "magnetic_order": "none"}, "notes_on_the_results": {"notes": ["With 2% less and more volume (steps of 0.02 in ln V), and the shape and atoms relaxed, the pressure changes by +0.77 and −0.69 GPa, which is a bulk modulus of 36.5 GPa. Each 1% of volume changes a by 0.42% and c by 0.16%.", "The r²SCAN gap changes by +24 meV when squeezed and by −25 meV when stretched, so dE/d ln V is −1.23 eV and dE/dP is 33.6 meV per GPa.", "The least direct gap changes by +20 meV when squeezed and by −20 meV when stretched, so its dE/d ln V is −0.99 eV and its dE/dP is 27.0 meV per GPa.", "A slope of under 1 eV in the volume is within the method's error, so even its sign is unsure."]}, "run_times": {"this_property": ["r²SCAN relaxation in a fixed cell, 5 runs (18 atoms, 243 k-points): from 15 s (1 step) to 59 s (6 steps) on 16 vCPUs (AMD EPYC), summing to 3.0 min.", "r²SCAN single point with band energies, 3 runs (18 atoms, 50 k-points, bands at 15 k-points): 14 to 15 s each on 4 vCPUs (AMD EPYC), summing to 43 s.", "Together these used 52 vCPU-minutes."]}}